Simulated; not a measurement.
{"formula": "Ba2HfO4", "space_group": "I4/mmm", "property": "point defect", "of": {"defect": "O vacancy", "site": ["O", "4e", 0, 0, 0.1561]}, "method": {"name": "HSE06 supercell at one k-point, with the atoms held where r²SCAN left them after a search in PBEsol, and corrected for its size", "program": "VASP 6.6.1, with our DFT code for the band gap and the permittivities, and pydefect 0.10.1 for the correction", "known_error": "Seven anion vacancies' levels were 0.5 eV from measured ones on average."}, "notes": ["Charges from +2 to 0 were calculated, in a supercell of 63 atoms whose images lie 11.1 Å apart. There, at one mean-value k-point, away from Γ, VASP relaxed five defect structures with PBEsol, and then, with r²SCAN, the best at each charge that the defect held. A relaxation stops, often at its first step in the second functional, once it is predicted to gain under 4 meV more in the first or 8 meV in the second, and that gain is counted. One that runs out of steps may have up to 50 meV left. The size correction (after Kumagai and Oba) uses a static permittivity of 19 to 34 by axis. Of two sites it is on the one that is lowest at a charge of +2, by 0.51 eV in PBEsol. Its other charges were started only there, and on another site its levels may differ.", "VASP then ran HSE06 on three of the defect's structures and on the perfect cell, with the atoms held. Those are the states that were stable in r²SCAN or might become so, and the hybrid hasn't tested any other charge. The valence-band top is the perfect cell's highest level, moved by r²SCAN's step from its k-point to the true top, and the gap of 4.9 eV is HSE06's by our DFT code. These values leave out spin–orbit coupling, which hardly changes the ground state's gap.", "The remaining notes are on the crystal's structure and ground state.", "The gap in r²SCAN is typically 20 to 30% too narrow, by our tests."], "caution": "Some of these results are doubtful; see the notes after them.", "structure": {"cell": {"a": 4.166, "c": 13.482}, "sites": [["Ba", "4e", 0, 0, 0.3524], ["Hf", "2a", 0, 0, 0], ["O", "4c", 0, 0.5, 0], ["O", "4e", 0, 0, 0.1561]], "relaxed_in": "r²SCAN", "starting_structure": "a calculated one from the Materials Project"}, "values": {"host_band_gap_eV": 4.85, "stable_charges": [2, 1, 0], "further_charges_may_be_stable": true, "transition_levels": [{"charges": "+2/+1", "above_valence_band_eV": 2.82, "below_conduction_band_eV": 2.04}, {"charges": "+1/0", "above_valence_band_eV": 4.06, "below_conduction_band_eV": 0.79}]}, "ground_state": {"method": "r²SCAN", "program": "our DFT code", "energy_above_hull_meV_per_atom": 0, "magnetic_order": "none"}, "notes_on_the_results": {"notes": ["As the Fermi level rises through the gap, the defect's charge goes from +2 to +1, then 0. (+2/+1) lies 2.82 eV above the valence-band top and 2.04 eV below the conduction-band bottom. (+1/0) lies 4.06 eV above the valence-band top and 0.79 eV below the conduction-band bottom. No negative state was found to be stable in the gap.", "Counting from the valence-band top, the study from r²SCAN's energies, in the same gap, has (+2/+1) at 2.81 eV; (+1/0) at 4.14 eV.", "At a charge of +2, its nearest Hf (at first 2.10 Å away) moves about 0.2 Å outwards. At a charge of +1, with one unpaired electron and 41% of the atoms' spin on one Hf and one Ba, its nearest Hf (at first 2.10 Å away) moves about 0.15 Å outwards. At a charge of 0, its nearest Hf (at first 2.10 Å away) moves about 0.1 Å outwards.", "No run was made at a negative charge, since the search stops where PBEsol shows no level of the defect's own for more electrons, so such a state isn't ruled out.", "HSE06 often makes so wide a gap too narrow, by a few tenths of an eV or, in the widest, by over 2 eV, so levels may lie further from one edge or both than is given, and one just inside the true gap may be missed."]}, "run_times": {"this_property": ["Our DFT code, r²SCAN single point (7 atoms, 72 k-points): 5 s on 4 vCPUs (AMD EPYC).", "Our DFT code, HSE06 single point with band energies (7 atoms, 75 k-points, bands at 6 k-points): 46 s on 16 vCPUs (AMD EPYC).", "Our DFT code, r²SCAN single point with band energies (7 atoms, 147 k-points, bands at 4 k-points): 6 s on 4 vCPUs (AMD EPYC).", "Our DFT code, r²SCAN DFPT Γ-point phonons, permittivity and Born charges with their ground state (7 atoms, 72 k-points, further k-points of its own for the field's response): 35 s on 4 vCPUs (AMD EPYC).", "pydefect, finite-size charge corrections, 8 runs: 2 to 3 s each on 4 vCPUs, summing to 19 s.", "Its runs, timed or not, include those on the perfect crystal, and the semilocal search for the defect's structures."]}}